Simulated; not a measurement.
{"formula": "LaAgZnAl", "space_group": "F-43m", "property": "orbital make-up of the electronic states", "method": {"name": "r²SCAN, with Löwdin's projections of the states", "program": "our DFT code", "known_error": "In our tests on 61 crystals, our DFT code and VASP agreed within 0.05 eV on a centre and 1 point on a share nine times in ten, but another choice of orbitals often changes a share by 10 to 60% of itself, and typically moves a centre by 0.1 eV, or by 0.3 for an early metal's d and 0.7 for a metal's p."}, "notes": ["Our DFT code projects the states on free atoms' orbitals, made orthogonal by Löwdin's method, and our own script averages over energy, so counts and shares are approximate.", "A shell's centre is the mean energy of the middle 80% of its filled states, over all its element's atoms, and its marks are the means around their 10% and 90% points. Its count includes its share of the bonds, so a formally empty shell has one too.", "In our tests against measurement (in arXiv:1505.05245 and arXiv:2007.11150), r²SCAN put the d states of Zn and Cd 1.6 to 3.2 eV too high.", "Energies are from the Fermi level, and states are counted down to −12 eV, or −17 for La 5d, Zn 3d and Al 3p. A shell may have gaps between its marks, so its centre is a mean and needn't be a level. Weight in a distant band can pull a mark far out, and the centre too.", "Densities of states are of both spins, and are converged to about 5%, except beside narrow peaks and in dips. Those at the Fermi level are averaged over about 0.1 eV, so beside a steep edge they take in its tail.", "The rest of the states lies in shells that aren't named, such as most elements' outer s, or in no orbital, as between the atoms. Most metals' empty p shells aren't projected on, so their neighbours' counts and shares take in part of that weight.", "The d shell of La is wide enough to take in part of the neighbours' states, so its weight in the filled states and at the Fermi level can be too high.", "The f shell of La is empty in the free atom, so its count is mixed in from other states, and its weight in the filled states and at the Fermi level depends much on the projection."], "values": {"filled_shells": {"La 5d": {"electrons_per_atom": 2.8, "centre_eV": -2.6, "lower_mark_eV": -6.1, "upper_mark_eV": -0.7}, "La 4f": {"electrons_per_atom": 0.2, "centre_eV": -2.05, "lower_mark_eV": -5.9, "upper_mark_eV": -0.2}, "Ag 4d": {"electrons_per_atom": 9.7, "centre_eV": -5.42, "lower_mark_eV": -6.0, "upper_mark_eV": -4.6}, "Zn 3d": {"electrons_per_atom": 9.9, "centre_eV": -7.64, "lower_mark_eV": -7.8, "upper_mark_eV": -7.6}, "Al 3p": {"electrons_per_atom": 2.5, "centre_eV": -2.34, "lower_mark_eV": -5.5, "upper_mark_eV": -0.7}}, "states_at_the_fermi_level_per_eV_per_atom": 0.35, "mean_states_per_eV_per_atom_in_ranges_from_the_fermi_level": {"−1.5 to 0 eV": 0.47, "−0.3 to 0 eV": 0.31, "0 to 0.3 eV": 0.44, "0 to 1.5 eV": 0.46}, "shares_at_the_fermi_level_percent": {"La 5d": 36, "Al 3p": 24, "La 4f": 9, "Ag 4d": 3, "Zn 3d": 1, "the rest": 27}, "states_at_the_fermi_level_per_eV_per_atom_of_its_element": {"La 5d": 0.51, "La 4f": 0.13, "Ag 4d": 0.039, "Zn 3d": 0.008, "Al 3p": 0.34}}, "structure": {"cell": {"a": 6.976}, "sites": [["La", "4a", 0, 0, 0], ["Ag", "4c", 0.25, 0.25, 0.25], ["Zn", "4d", 0.75, 0.75, 0.75], ["Al", "4b", 0.5, 0.5, 0.5]], "relaxed_in": "r²SCAN", "starting_structure": "a calculated one from the Alexandria database"}, "ground_state": {"method": "r²SCAN", "program": "our DFT code", "energy_above_hull_meV_per_atom": 124, "magnetic_order": "none"}, "notes_on_the_results": {"notes": ["Within 1.5 eV of the Fermi level the density of states, per eV and atom and averaged over about 0.1 eV, is highest (1.21) at −1.30 eV. It stays above half of that from −1.43 to −1.07 eV. Within 1.5 eV of the Fermi level it is lowest (0.21) at +0.70 eV."]}, "run_times": {"this_property": ["Our DFT code, r²SCAN single point with density of states (4 atoms, 9×9×9 k-mesh, 16×16×16 k-mesh for the density of states): 20 s on 4 vCPUs (Intel Xeon)."]}}